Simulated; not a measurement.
{"formula": "Y2Cu12Al5", "space_group": "R-3m", "property": "electric field gradients and quadrupole couplings", "method": {"name": "r²SCAN", "program": "dft", "known_error": "In our tests on 74 crystals, 83 quadrupole couplings of various elements lay typically 10% from the measured ones, and within 25% four times in five, though small ones can be far off."}, "notes": ["The gradients are for atoms at rest. Vzz is the tensor's principal value of largest size. A coupling is the size of eQVzz/h, for the isotope's tabulated quadrupole moment Q (Stone, IAEA, INDC(NDS)-0833, 2021). A site's number counts its element's sites in the structure's order."], "caution": "Some of these results are doubtful; see the notes after them.", "values": {"sites": {"Y": {"Vzz_1e21_V_per_m2": 1.53, "asymmetry": 0.0}, "Cu1": {"Vzz_1e21_V_per_m2": 1.89, "asymmetry": 0.31, "Vzz_axis": "at right angles to c", "isotope": "63Cu", "quadrupole_coupling_size_MHz": 10.1, "highest_NQR_line_MHz": 5.11}, "Cu2": {"Vzz_1e21_V_per_m2": 2.49, "asymmetry": 0.27, "Vzz_axis": "towards a neighbouring Al", "isotope": "63Cu", "quadrupole_coupling_size_MHz": 13.3, "highest_NQR_line_MHz": 6.71}, "Al1": {"Vzz_1e21_V_per_m2": -1.47, "asymmetry": 0.0, "isotope": "27Al", "quadrupole_coupling_size_MHz": 5.2, "highest_NQR_line_MHz": 1.56}, "Al2": {"Vzz_1e21_V_per_m2": 1.2, "asymmetry": 0.44, "isotope": "27Al", "quadrupole_coupling_size_MHz": 4.27, "highest_NQR_line_MHz": 1.24}}}, "structure": {"cell": {"a": 8.603, "c": 12.672}, "sites": [["Y", "6c", 0, 0, 0.3483], ["Cu", "18f", 0.294, 0, 0], ["Cu", "18h", 0.1665, 0.8335, 0.1808], ["Al", "6c", 0, 0, 0.099], ["Al", "9d", 0.5, 0, 0.5]], "relaxed_in": "r²SCAN", "starting_structure": "a calculated one from the Alexandria database"}, "ground_state": {"method": "r²SCAN", "program": "dft", "energy_above_hull_meV_per_atom": 49, "magnetic_order": "none"}, "notes_on_the_results": {"notes": ["By Löwdin's projections, Cu1's d orbitals hold 9.74 electrons, and dxy + dx²−y² − (dxz + dyz)/2 − dz² is −0.01, with z along the axis of Vzz; Cu2's d orbitals hold 9.73 electrons, and dxy + dx²−y² − (dxz + dyz)/2 − dz² is +0.01, with z along the axis of Vzz. These counts move charge from anions to cations, so they compare only between sites with like neighbours, and to about 0.03 electron. A positive imbalance makes Vzz more positive, but uneven p orbitals, which aren't counted, often outweigh it.", "At Y, Al1 and Al2, a coarser mesh of k-points may change the gradient by up to a quarter, or by 0.04 × 10²¹ V/m² where it is small."]}, "run_times": {"this_property": ["r²SCAN single point with electric field gradients, 2 runs (19 atoms): 25 s (400 k-points) and 32 s (864 k-points) on 16 vCPUs (Intel Xeon).", "r²SCAN single point (19 atoms, 400 k-points): 30 s on 16 vCPUs (Intel Xeon).", "Together these used 23 vCPU-minutes."]}}